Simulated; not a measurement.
{"material": "amorphous B₀.₉Be₀.₁O₁.₄₅ on GaN", "family": "amorphous insulators on GaN and silicon carbide", "design": {"channel": "GaN", "host": "B", "guest": "Be", "share": 0.1, "nitrogen": 0}, "what": "one periodic stack of amorphous B₀.₉Be₀.₁O₁.₄₅ and GaN(0001), with two interfaces", "formula": "Be6Ga120B52H18N120O93", "method": "Quenched from the melt with the learned potential PET-MAD, and partly relaxed in r²SCAN with the channel's inner planes held. The barriers use this stack's line-up, HSE06 edges for the channel, and dielectric-dependent PBE0 edges for the vibrating glass. The channel is two mirrored halves, whose backs are capped with hydrogen and face each other across a gap.", "check_against_measurements": {"summary": "Barriers for holes were compared with 18 photoemission values from three groups, mostly of simple oxides on GaN. A change of insulator within one group's values was 0.63 eV off, against 1.03 eV for predicting no change, but among the metal oxides alone it was hardly better than predicting no change. Barriers for electrons failed the same check (1.6 eV off, no better than no change), and oxynitrides, the interface's own dipole and the other properties are unchecked.", "properties": {"barrier for holes": {"bar": "missed, with an error in a change of 0.63 eV, where 0.5 was allowed and predicting no change gives 1.03", "least_change_taken_as_resolved": "0.65 eV"}}, "failed": {"barrier for electrons": "an error in a change of 1.63 eV, against a bar of 0.50 and 1.60 for predicting no change"}}, "known_limit": "Against 12 measured cases on GaN and SiC, ten of this method's conduction edges were within about 0.8 eV, as often high as low. MgO's was about 3 eV too low, and that of an oxide of Al and Ti 1.5 eV too high. So a change in the barrier for electrons between insulators was no better than predicting none.", "caveats": ["By our own rule, a cell is partly crystallised if its cations' strongest Bragg peak is over half a perfect crystal's. Glassy ones have 0.15 to 0.4 of it, and some lie between.", "The hybrid's gaps of these glasses can miss those of real films by about 2 eV either way. Silica's is 9.9 eV against a measured 8.9 (Afanas'ev and Stesmans, 2000), and MgO's barriers on GaN are 2.3 eV for holes and 0.1 for electrons, against a measured 1.2 and 2.8 (Supardan and colleagues, 2019)."], "quench_ps": 14.4, "partly_crystallised": false, "strongest_bragg_peak_of_the_cations": 0.126, "barriers_ev": {"electrons": 4.922, "holes": 1.941}, "r2scan_gap_at_one_k_point_ev": 1.482, "largest_force_left_ev_angstrom": 0.095, "structure_from_learned_potential": {"lattice_angstrom": [[9.567, 5.524, 0.0], [-9.567, 5.524, 0.0], [0.0, 0.0, 49.718]], "sites_fractional": [["Ga", 0.0042, 0.4965, 0.5644], ["Ga", 0.1627, 0.8294, 0.5647], ["Ga", 0.9987, 0.9997, 0.5597], ["Ga", 0.1619, 0.3338, 0.5609], ["Ga", 0.3365, 0.6674, 0.5642], ["Ga", 0.3317, 0.171, 0.5648], ["Ga", 0.5036, 0.509, 0.5634], ["Ga", 0.6796, 0.8362, 0.5648], ["Ga", 0.5077, 0.0039, 0.5653], ["Ga", 0.6681, 0.3342, 0.5627], ["Ga", 0.8338, 0.6611, 0.5666], ["Ga", 0.8304, 0.1654, 0.5631], ["N", 0.17, 0.667, 0.5516], ["N", 0.334, 0.0011, 0.5541], ["N", 0.1676, 0.1679, 0.5499], ["N", 0.3332, 0.4986, 0.5506], ["N", 0.5075, 0.8339, 0.5529], ["N", 0.4991, 0.3373, 0.5523], ["N", 0.6742, 0.6688, 0.5513], ["N", 0.8325, 0.0007, 0.5495], ["N", 0.6662, 0.1696, 0.55], ["N", 0.8394, 0.502, 0.5521], ["N", 0.9955, 0.8293, 0.5511], ["N", 0.9951, 0.3298, 0.5495], ["Ga", 0.1671, 0.6664, 0.5123], ["Ga", 0.3336, 0.0, 0.5131], ["Ga", 0.1674, 0.1672, 0.5111], ["Ga", 0.3337, 0.5002, 0.5116], ["Ga", 0.5015, 0.8336, 0.5128], ["Ga", 0.4995, 0.3339, 0.5123], ["Ga", 0.6687, 0.6676, 0.5121], ["Ga", 0.8322, 1.0, 0.5111], ["Ga", 0.6667, 0.1669, 0.5116], ["Ga", 0.8348, 0.5011, 0.5124], ["Ga", 0.9987, 0.8314, 0.5119], ["Ga", 0.9985, 0.3327, 0.5111], ["N", 0.0, 0.5, 0.4992], ["N", 0.1667, 0.8333, 0.4992], ["N", 0.0, 0.0, 0.4992], ["N", 0.1667, 0.3333, 0.4992], ["N", 0.3333, 0.6667, 0.4992], ["N", 0.3333, 0.1667, 0.4992], ["N", 0.5, 0.5, 0.4992], ["N", 0.6667, 0.8333, 0.4992], ["N", 0.5, 0.0, 0.4992], ["N", 0.6667, 0.3333, 0.4992], ["N", 0.8333, 0.6667, 0.4992], ["N", 0.8333, 0.1667, 0.4992], ["Ga", 0.0, 0.5, 0.4599], ["Ga", 0.1667, 0.8333, 0.4599], ["Ga", 0.0, 0.0, 0.4599], ["Ga", 0.1667, 0.3333, 0.4599], ["Ga", 0.3333, 0.6667, 0.4599], ["Ga", 0.3333, 0.1667, 0.4599], ["Ga", 0.5, 0.5, 0.4599], ["Ga", 0.6667, 0.8333, 0.4599], ["Ga", 0.5, 0.0, 0.4599], ["Ga", 0.6667, 0.3333, 0.4599], ["Ga", 0.8333, 0.6667, 0.4599], ["Ga", 0.8333, 0.1667, 0.4599], ["N", 0.1667, 0.6667, 0.447], ["N", 0.3333, 1.0, 0.447], ["N", 0.1667, 0.1667, 0.447], ["N", 0.3333, 0.5, 0.447], ["N", 0.5, 0.8333, 0.447], ["N", 0.5, 0.3333, 0.447], ["N", 0.6667, 0.6667, 0.447], ["N", 0.8333, 1.0, 0.447], ["N", 0.6667, 0.1667, 0.447], ["N", 0.8333, 0.5, 0.447], ["N", 0.0, 0.8333, 0.447], ["N", 1.0, 0.3333, 0.447], ["Ga", 0.1667, 0.6667, 0.4076], ["Ga", 0.3333, 1.0, 0.4076], ["Ga", 0.1667, 0.1667, 0.4076], ["Ga", 0.3333, 0.5, 0.4076], ["Ga", 0.5, 0.8333, 0.4076], ["Ga", 0.5, 0.3333, 0.4076], ["Ga", 0.6667, 0.6667, 0.4076], ["Ga", 0.8333, 1.0, 0.4076], ["Ga", 0.6667, 0.1667, 0.4076], ["Ga", 0.8333, 0.5, 0.4076], ["Ga", 0.0, 0.8333, 0.4076], ["Ga", 1.0, 0.3333, 0.4076], ["N", 0.0, 0.5, 0.3947], ["N", 0.1667, 0.8333, 0.3947], ["N", 0.0, 0.0, 0.3947], ["N", 0.1667, 0.3333, 0.3947], ["N", 0.3333, 0.6667, 0.3947], ["N", 0.3333, 0.1667, 0.3947], ["N", 0.5, 0.5, 0.3947], ["N", 0.6667, 0.8333, 0.3947], ["N", 0.5, 0.0, 0.3947], ["N", 0.6667, 0.3333, 0.3947], ["N", 0.8333, 0.6667, 0.3947], ["N", 0.8333, 0.1667, 0.3947], ["Ga", 0.0, 0.5, 0.3554], ["Ga", 0.1667, 0.8333, 0.3554], ["Ga", 0.0, 0.0, 0.3554], ["Ga", 0.1667, 0.3333, 0.3554], ["Ga", 0.3333, 0.6667, 0.3554], ["Ga", 0.3333, 0.1667, 0.3554], ["Ga", 0.5, 0.5, 0.3554], ["Ga", 0.6667, 0.8333, 0.3554], ["Ga", 0.5, 0.0, 0.3554], ["Ga", 0.6667, 0.3333, 0.3554], ["Ga", 0.8333, 0.6667, 0.3554], ["Ga", 0.8333, 0.1667, 0.3554], ["N", 0.1667, 0.6667, 0.3425], ["N", 0.3333, 1.0, 0.3425], ["N", 0.1667, 0.1667, 0.3425], ["N", 0.3333, 0.5, 0.3425], ["N", 0.5, 0.8333, 0.3425], ["N", 0.5, 0.3333, 0.3425], ["N", 0.6667, 0.6667, 0.3425], ["N", 0.8333, 1.0, 0.3425], ["N", 0.6667, 0.1667, 0.3425], ["N", 0.8333, 0.5, 0.3425], ["N", 0.0, 0.8333, 0.3425], ["N", 1.0, 0.3333, 0.3425], ["H", 0.3333, 1.0, 0.322], ["H", 0.1667, 0.1667, 0.322], ["H", 0.3333, 0.5, 0.322], ["H", 0.5, 0.8333, 0.322], ["H", 0.6667, 0.6667, 0.322], ["H", 0.6667, 0.1667, 0.322], ["H", 0.8333, 0.5, 0.322], ["H", 0.0, 0.8333, 0.322], ["H", 1.0, 0.3333, 0.322], ["Ga", 0.0046, 0.4937, 0.9989], ["Ga", 0.175, 0.8358, 0.999], ["Ga", 0.9979, 0.9935, 0.9984], ["Ga", 0.1673, 0.3246, 0.9994], ["Ga", 0.349, 0.6706, 0.001], ["Ga", 0.3319, 0.1667, 0.0045], ["Ga", 0.5004, 0.4974, 0.9995], ["Ga", 0.6492, 0.8213, 0.0003], ["Ga", 0.5014, 0.0085, 0.0029], ["Ga", 0.6706, 0.3358, 0.0006], ["Ga", 0.8346, 0.6645, 0.0009], ["Ga", 0.8241, 0.1604, 0.9985], ["N", 0.1754, 0.6673, 0.0108], ["N", 0.3318, 0.9994, 0.0147], ["N", 0.1596, 0.1574, 0.0143], ["N", 0.3314, 0.4959, 0.0128], ["N", 0.5003, 0.8432, 0.015], ["N", 0.5029, 0.3352, 0.0133], ["N", 0.6671, 0.6652, 0.0129], ["N", 0.8263, 0.9908, 0.0101], ["N", 0.6678, 0.1705, 0.0153], ["N", 0.8404, 0.5008, 0.0125], ["N", 0.0044, 0.8292, 0.0119], ["N", 0.9979, 0.3229, 0.0117], ["Ga", 0.1679, 0.6669, 0.0514], ["Ga", 0.3329, 0.9991, 0.0533], ["Ga", 0.1646, 0.1654, 0.0528], ["Ga", 0.3327, 0.4988, 0.0521], ["Ga", 0.5004, 0.8349, 0.0534], ["Ga", 0.5016, 0.3347, 0.0525], ["Ga", 0.6667, 0.6665, 0.0523], ["Ga", 0.8326, 0.9993, 0.051], ["Ga", 0.6674, 0.1675, 0.0532], ["Ga", 0.8345, 0.4998, 0.052], ["Ga", 0.0012, 0.8334, 0.0517], ["Ga", 0.9994, 0.3312, 0.0514], ["N", 0.0, 0.5, 0.0651], ["N", 0.1667, 0.8333, 0.0651], ["N", 0.0, 0.0, 0.0651], ["N", 0.1667, 0.3333, 0.0651], ["N", 0.3333, 0.6667, 0.0651], ["N", 0.3333, 0.1667, 0.0651], ["N", 0.5, 0.5, 0.0651], ["N", 0.6667, 0.8333, 0.0651], ["N", 0.5, 0.0, 0.0651], ["N", 0.6667, 0.3333, 0.0651], ["N", 0.8333, 0.6667, 0.0651], ["N", 0.8333, 0.1667, 0.0651], ["Ga", 0.0, 0.5, 0.1045], ["Ga", 0.1667, 0.8333, 0.1045], ["Ga", 0.0, 0.0, 0.1045], ["Ga", 0.1667, 0.3333, 0.1045], ["Ga", 0.3333, 0.6667, 0.1045], ["Ga", 0.3333, 0.1667, 0.1045], ["Ga", 0.5, 0.5, 0.1045], ["Ga", 0.6667, 0.8333, 0.1045], ["Ga", 0.5, 0.0, 0.1045], ["Ga", 0.6667, 0.3333, 0.1045], ["Ga", 0.8333, 0.6667, 0.1045], ["Ga", 0.8333, 0.1667, 0.1045], ["N", 0.1667, 0.6667, 0.1174], ["N", 0.3333, 1.0, 0.1174], ["N", 0.1667, 0.1667, 0.1174], ["N", 0.3333, 0.5, 0.1174], ["N", 0.5, 0.8333, 0.1174], ["N", 0.5, 0.3333, 0.1174], ["N", 0.6667, 0.6667, 0.1174], ["N", 0.8333, 1.0, 0.1174], ["N", 0.6667, 0.1667, 0.1174], ["N", 0.8333, 0.5, 0.1174], ["N", 0.0, 0.8333, 0.1174], ["N", 1.0, 0.3333, 0.1174], ["Ga", 0.1667, 0.6667, 0.1567], ["Ga", 0.3333, 1.0, 0.1567], ["Ga", 0.1667, 0.1667, 0.1567], ["Ga", 0.3333, 0.5, 0.1567], ["Ga", 0.5, 0.8333, 0.1567], ["Ga", 0.5, 0.3333, 0.1567], ["Ga", 0.6667, 0.6667, 0.1567], ["Ga", 0.8333, 1.0, 0.1567], ["Ga", 0.6667, 0.1667, 0.1567], ["Ga", 0.8333, 0.5, 0.1567], ["Ga", 0.0, 0.8333, 0.1567], ["Ga", 1.0, 0.3333, 0.1567], ["N", 0.0, 0.5, 0.1696], ["N", 0.1667, 0.8333, 0.1696], ["N", 0.0, 0.0, 0.1696], ["N", 0.1667, 0.3333, 0.1696], ["N", 0.3333, 0.6667, 0.1696], ["N", 0.3333, 0.1667, 0.1696], ["N", 0.5, 0.5, 0.1696], ["N", 0.6667, 0.8333, 0.1696], ["N", 0.5, 0.0, 0.1696], ["N", 0.6667, 0.3333, 0.1696], ["N", 0.8333, 0.6667, 0.1696], ["N", 0.8333, 0.1667, 0.1696], ["Ga", 0.0, 0.5, 0.209], ["Ga", 0.1667, 0.8333, 0.209], ["Ga", 0.0, 0.0, 0.209], ["Ga", 0.1667, 0.3333, 0.209], ["Ga", 0.3333, 0.6667, 0.209], ["Ga", 0.3333, 0.1667, 0.209], ["Ga", 0.5, 0.5, 0.209], ["Ga", 0.6667, 0.8333, 0.209], ["Ga", 0.5, 0.0, 0.209], ["Ga", 0.6667, 0.3333, 0.209], ["Ga", 0.8333, 0.6667, 0.209], ["Ga", 0.8333, 0.1667, 0.209], ["N", 0.1667, 0.6667, 0.2218], ["N", 0.3333, 1.0, 0.2218], ["N", 0.1667, 0.1667, 0.2218], ["N", 0.3333, 0.5, 0.2218], ["N", 0.5, 0.8333, 0.2218], ["N", 0.5, 0.3333, 0.2218], ["N", 0.6667, 0.6667, 0.2218], ["N", 0.8333, 1.0, 0.2218], ["N", 0.6667, 0.1667, 0.2218], ["N", 0.8333, 0.5, 0.2218], ["N", 0.0, 0.8333, 0.2218], ["N", 1.0, 0.3333, 0.2218], ["H", 0.3333, 1.0, 0.2423], ["H", 0.1667, 0.1667, 0.2423], ["H", 0.3333, 0.5, 0.2423], ["H", 0.5, 0.8333, 0.2423], ["H", 0.6667, 0.6667, 0.2423], ["H", 0.6667, 0.1667, 0.2423], ["H", 0.8333, 0.5, 0.2423], ["H", 0.0, 0.8333, 0.2423], ["H", 1.0, 0.3333, 0.2423], ["B", 0.402, 0.5739, 0.6108], ["B", 0.5766, 0.1796, 0.8116], ["O", 0.0771, 0.2067, 0.7222], ["B", 0.6734, 0.2814, 0.7663], ["O", 0.7919, 0.6323, 0.9642], ["Be", 0.5501, 0.2621, 0.6488], ["B", 0.8609, 0.2707, 0.6828], ["O", 0.9357, 0.7746, 0.6862], ["B", 0.7791, 0.3858, 0.8308], ["B", 0.5616, 0.0305, 0.652], ["B", 0.7287, 0.7845, 0.8418], ["O", 0.332, 0.1635, 0.9668], ["O", 0.9115, 0.9721, 0.6401], ["O", 0.3924, 0.5974, 0.9317], ["O", 0.7326, 0.1167, 0.9656], ["O", 0.1333, 0.7568, 0.8], ["O", 0.1544, 0.1549, 0.638], ["O", 0.2673, 0.8772, 0.68], ["B", 0.1344, 0.5114, 0.8985], ["B", 0.32, 0.8644, 0.656], ["B", 0.9412, 0.1284, 0.9096], ["O", 0.7765, 0.5641, 0.7403], ["B", 0.2491, 0.471, 0.6494], ["B", 0.0761, 0.5709, 0.9462], ["O", 0.3736, 0.2444, 0.7959], ["O", 0.468, 0.9187, 0.7067], ["B", 0.7107, 0.4556, 0.6143], ["B", 0.2034, 0.2593, 0.7344], ["O", 0.9366, 0.89, 0.9167], ["B", 0.3743, 0.0659, 0.9532], ["B", 0.2666, 0.2307, 0.9527], ["B", 0.8213, 0.4479, 0.6579], ["O", 0.0663, 0.0227, 0.6776], ["B", 0.6174, 0.7258, 0.6662], ["B", 0.4583, 0.386, 0.8815], ["O", 0.9782, 0.7488, 0.8333], ["O", 0.8438, 0.3404, 0.6619], ["O", 0.6988, 0.4218, 0.6428], ["B", 0.1064, 0.7548, 0.8265], ["O", 0.2372, 0.4784, 0.8954], ["O", 0.7759, 0.231, 0.7049], ["B", 0.4625, 0.6027, 0.9546], ["B", 0.3586, 0.5135, 0.9092], ["O", 0.0212, 0.7969, 0.6419], ["B", 0.7101, 0.2939, 0.716], ["B", 0.1654, 0.8697, 0.784], ["B", 0.2394, 0.5278, 0.6994], ["Be", 0.1231, 0.1774, 0.607], ["O", 0.0231, 0.1347, 0.8871], ["O", 0.5483, 0.1383, 0.6605], ["O", 0.7651, 0.838, 0.6015], ["O", 0.4116, 0.2512, 0.6422], ["O", 0.0669, 0.931, 0.7202], ["O", 0.0136, 0.4622, 0.6001], ["B", 0.6864, 0.491, 0.7208], ["O", 0.9765, 0.276, 0.8541], ["O", 0.0453, 0.49, 0.8776], ["O", 0.6824, 0.3071, 0.9643], ["B", 0.351, 0.9224, 0.7039], ["O", 0.1156, 0.4313, 0.7116], ["O", 0.4272, 0.2536, 0.8899], ["O", 0.5508, 0.0228, 0.6006], ["O", 0.6431, 0.2462, 0.7399], ["O", 0.493, 0.5046, 0.9627], ["O", 0.6953, 0.6675, 0.8272], ["B", 0.5084, 0.8098, 0.8438], ["B", 0.9961, 0.8094, 0.9075], ["O", 0.122, 0.434, 0.6383], ["B", 0.2984, 0.2005, 0.6285], ["Be", 0.4598, 0.7801, 0.7015], ["O", 0.4404, 0.1058, 0.8202], ["O", 0.564, 0.4921, 0.7164], ["O", 0.1195, 0.5741, 0.9208], ["O", 0.3977, 0.0991, 0.926], ["B", 0.0529, 0.2914, 0.7056], ["O", 0.0821, 0.7816, 0.5978], ["O", 0.4992, 0.0678, 0.9657], ["O", 0.3202, 0.3562, 0.7206], ["O", 0.8556, 0.8507, 0.8546], ["O", 0.804, 0.1243, 0.5988], ["O", 0.2237, 0.0004, 0.7955], ["B", 0.9479, 0.8023, 0.8572], ["O", 0.8432, 0.6474, 0.7846], ["O", 0.2191, 0.2179, 0.7596], ["O", 0.7597, 0.5913, 0.6048], ["O", 0.9382, 0.0842, 0.9348], ["O", 0.462, 0.3907, 0.7587], ["O", 0.5793, 0.7646, 0.6864], ["B", 0.9807, 0.4019, 0.8566], ["O", 0.4263, 0.8136, 0.8224], ["O", 0.2982, 0.9684, 0.7241], ["O", 0.684, 0.0532, 0.6395], ["O", 0.0093, 0.7989, 0.8795], ["B", 0.6477, 0.1715, 0.9626], ["O", 0.6874, 0.2458, 0.8288], ["O", 0.1229, 0.3164, 0.5983], ["O", 0.5092, 0.4321, 0.8571], ["O", 0.9651, 0.2379, 0.6838], ["B", 0.3666, 0.1911, 0.9134], ["O", 0.3292, 0.6295, 0.6], ["B", 0.7985, 0.5448, 0.7671], ["O", 0.2756, 0.4874, 0.6756], ["O", 0.3236, 0.6517, 0.7097], ["O", 0.0008, 0.95, 0.9629], ["B", 0.4499, 0.4164, 0.732], ["O", 0.9185, 0.5794, 0.6638], ["O", 0.2584, 0.9191, 0.9613], ["B", 0.8859, 0.9486, 0.613], ["B", 0.0409, 0.045, 0.6524], ["B", 0.167, 0.918, 0.7339], ["B", 0.9574, 0.203, 0.8768], ["O", 0.8697, 0.1911, 0.8985], ["B", 0.0851, 0.4079, 0.6119], ["B", 0.6797, 0.0689, 0.6123], ["O", 0.7707, 0.4112, 0.775], ["Be", 0.8217, 0.6395, 0.8145], ["B", 0.3435, 0.1129, 0.804], ["O", 0.6636, 0.3415, 0.5993], ["O", 0.3618, 0.4949, 0.6333], ["B", 0.1161, 0.7952, 0.6241], ["Be", 0.6223, 0.5112, 0.8383], ["O", 0.131, 0.8496, 0.7579], ["O", 0.7365, 0.4813, 0.8275], ["O", 0.6591, 0.6868, 0.6461], ["O", 0.8855, 0.6518, 0.9173], ["O", 0.2428, 0.8196, 0.6327], ["B", 0.157, 0.8245, 0.9437], ["O", 0.029, 0.4641, 0.9635], ["O", 0.1989, 0.7613, 0.8454], ["B", 0.9566, 0.7173, 0.6638], ["O", 0.1303, 0.8548, 0.9198], ["O", 0.2756, 0.2266, 0.9256], ["O", 0.2036, 0.2915, 0.965], ["O", 0.5249, 0.5904, 0.5986], ["Be", 0.6776, 0.6771, 0.6151], ["O", 0.2792, 0.191, 0.6005], ["O", 0.4907, 0.7155, 0.9723], ["O", 0.9165, 0.4411, 0.838], ["O", 0.7108, 0.4056, 0.7034], ["B", 0.9617, 0.9735, 0.9384], ["B", 0.8393, 0.6407, 0.9409], ["B", 0.3485, 0.2829, 0.7716], ["O", 0.5956, 0.1784, 0.7844], ["B", 0.3307, 0.7829, 0.8437], ["O", 0.455, 0.8937, 0.6531], ["O", 0.9979, 0.0318, 0.5966], ["O", 0.4486, 0.4746, 0.9001], ["B", 0.0235, 0.9104, 0.6945], ["O", 0.0853, 0.6952, 0.9566], ["O", 0.4118, 0.7771, 0.8649], ["O", 0.6406, 0.8371, 0.8449]]}, "structure_after_r2scan": {"lattice_angstrom": [[9.567, 5.524, 0.0], [-9.567, 5.524, 0.0], [0.0, 0.0, 49.718]], "sites_fractional": [["Ga", 0.0044, 0.4959, 0.5643], ["Ga", 0.1658, 0.8302, 0.5649], ["Ga", 0.9988, 0.9986, 0.5601], ["Ga", 0.1623, 0.3331, 0.5613], ["Ga", 0.3369, 0.6669, 0.5644], ["Ga", 0.3323, 0.1706, 0.565], ["Ga", 0.5022, 0.5084, 0.5645], ["Ga", 0.6802, 0.8367, 0.5652], ["Ga", 0.5086, 0.0039, 0.5657], ["Ga", 0.6683, 0.3335, 0.5629], ["Ga", 0.8324, 0.6592, 0.5662], ["Ga", 0.8308, 0.1649, 0.5631], ["N", 0.1705, 0.6668, 0.5516], ["N", 0.3358, 0.002, 0.5538], ["N", 0.1677, 0.1672, 0.5501], ["N", 0.3333, 0.4981, 0.5508], ["N", 0.5079, 0.8339, 0.553], ["N", 0.4995, 0.3378, 0.5526], ["N", 0.6724, 0.6677, 0.5516], ["N", 0.8332, 1.0, 0.5495], ["N", 0.6668, 0.1695, 0.55], ["N", 0.8393, 0.501, 0.5518], ["N", 0.9964, 0.8282, 0.5516], ["N", 0.9961, 0.3292, 0.5494], ["Ga", 0.1672, 0.6665, 0.5125], ["Ga", 0.3341, 0.0004, 0.5132], ["Ga", 0.1674, 0.1672, 0.5114], ["Ga", 0.3338, 0.5001, 0.5118], ["Ga", 0.5018, 0.8338, 0.513], ["Ga", 0.4995, 0.3341, 0.5126], ["Ga", 0.6681, 0.6674, 0.5124], ["Ga", 0.8322, 0.9999, 0.5112], ["Ga", 0.6667, 0.1669, 0.5117], ["Ga", 0.8348, 0.5009, 0.5124], ["Ga", 0.9988, 0.8312, 0.5122], ["Ga", 0.9987, 0.3326, 0.5112], ["N", 0.0, 0.5, 0.4992], ["N", 0.1667, 0.8333, 0.4992], ["N", 0.0, 0.0, 0.4992], ["N", 0.1667, 0.3333, 0.4992], ["N", 0.3333, 0.6667, 0.4992], ["N", 0.3333, 0.1667, 0.4992], ["N", 0.5, 0.5, 0.4992], ["N", 0.6667, 0.8333, 0.4992], ["N", 0.5, 0.0, 0.4992], ["N", 0.6667, 0.3333, 0.4992], ["N", 0.8333, 0.6667, 0.4992], ["N", 0.8333, 0.1667, 0.4992], ["Ga", 0.0, 0.5, 0.4599], ["Ga", 0.1667, 0.8333, 0.4599], ["Ga", 0.0, 0.0, 0.4599], ["Ga", 0.1667, 0.3333, 0.4599], ["Ga", 0.3333, 0.6667, 0.4599], ["Ga", 0.3333, 0.1667, 0.4599], ["Ga", 0.5, 0.5, 0.4599], ["Ga", 0.6667, 0.8333, 0.4599], ["Ga", 0.5, 0.0, 0.4599], ["Ga", 0.6667, 0.3333, 0.4599], ["Ga", 0.8333, 0.6667, 0.4599], ["Ga", 0.8333, 0.1667, 0.4599], ["N", 0.1667, 0.6667, 0.447], ["N", 0.3333, 1.0, 0.447], ["N", 0.1667, 0.1667, 0.447], ["N", 0.3333, 0.5, 0.447], ["N", 0.5, 0.8333, 0.447], ["N", 0.5, 0.3333, 0.447], ["N", 0.6667, 0.6667, 0.447], ["N", 0.8333, 1.0, 0.447], ["N", 0.6667, 0.1667, 0.447], ["N", 0.8333, 0.5, 0.447], ["N", 0.0, 0.8333, 0.447], ["N", 1.0, 0.3333, 0.447], ["Ga", 0.1667, 0.6667, 0.4076], ["Ga", 0.3333, 1.0, 0.4076], ["Ga", 0.1667, 0.1667, 0.4076], ["Ga", 0.3333, 0.5, 0.4076], ["Ga", 0.5, 0.8333, 0.4076], ["Ga", 0.5, 0.3333, 0.4076], ["Ga", 0.6667, 0.6667, 0.4076], ["Ga", 0.8333, 1.0, 0.4076], ["Ga", 0.6667, 0.1667, 0.4076], ["Ga", 0.8333, 0.5, 0.4076], ["Ga", 0.0, 0.8333, 0.4076], ["Ga", 1.0, 0.3333, 0.4076], ["N", 0.0, 0.5, 0.3947], ["N", 0.1667, 0.8333, 0.3947], ["N", 0.0, 0.0, 0.3947], ["N", 0.1667, 0.3333, 0.3947], ["N", 0.3333, 0.6667, 0.3947], ["N", 0.3333, 0.1667, 0.3947], ["N", 0.5, 0.5, 0.3947], ["N", 0.6667, 0.8333, 0.3947], ["N", 0.5, 0.0, 0.3947], ["N", 0.6667, 0.3333, 0.3947], ["N", 0.8333, 0.6667, 0.3947], ["N", 0.8333, 0.1667, 0.3947], ["Ga", 0.0, 0.5, 0.3554], ["Ga", 0.1667, 0.8333, 0.3554], ["Ga", 0.0, 0.0, 0.3554], ["Ga", 0.1667, 0.3333, 0.3554], ["Ga", 0.3333, 0.6667, 0.3554], ["Ga", 0.3333, 0.1667, 0.3554], ["Ga", 0.5, 0.5, 0.3554], ["Ga", 0.6667, 0.8333, 0.3554], ["Ga", 0.5, 0.0, 0.3554], ["Ga", 0.6667, 0.3333, 0.3554], ["Ga", 0.8333, 0.6667, 0.3554], ["Ga", 0.8333, 0.1667, 0.3554], ["N", 0.1667, 0.6667, 0.3425], ["N", 0.3333, 1.0, 0.3425], ["N", 0.1667, 0.1667, 0.3425], ["N", 0.3333, 0.5, 0.3425], ["N", 0.5, 0.8333, 0.3425], ["N", 0.5, 0.3333, 0.3425], ["N", 0.6667, 0.6667, 0.3425], ["N", 0.8333, 1.0, 0.3425], ["N", 0.6667, 0.1667, 0.3425], ["N", 0.8333, 0.5, 0.3425], ["N", 0.0, 0.8333, 0.3425], ["N", 1.0, 0.3333, 0.3425], ["H", 0.3333, 1.0, 0.322], ["H", 0.1667, 0.1667, 0.322], ["H", 0.3333, 0.5, 0.322], ["H", 0.5, 0.8333, 0.322], ["H", 0.6667, 0.6667, 0.322], ["H", 0.6667, 0.1667, 0.322], ["H", 0.8333, 0.5, 0.322], ["H", 0.0, 0.8333, 0.322], ["H", 1.0, 0.3333, 0.322], ["Ga", 0.0033, 0.4962, 0.9991], ["Ga", 0.1704, 0.8356, 0.9983], ["Ga", 0.9969, 0.9964, 0.9999], ["Ga", 0.1659, 0.3272, 0.9994], ["Ga", 0.3476, 0.6719, 0.0009], ["Ga", 0.3307, 0.1685, 0.0039], ["Ga", 0.4988, 0.499, 0.9991], ["Ga", 0.648, 0.8229, 0.0001], ["Ga", 0.4986, 0.0088, 0.0024], ["Ga", 0.6693, 0.3372, 0.0004], ["Ga", 0.8327, 0.6661, 0.0011], ["Ga", 0.8208, 0.1605, 0.9984], ["N", 0.1743, 0.6696, 0.0109], ["N", 0.3289, 0.9998, 0.0142], ["N", 0.1603, 0.1609, 0.0145], ["N", 0.3306, 0.4977, 0.0129], ["N", 0.4992, 0.8446, 0.0149], ["N", 0.5018, 0.3367, 0.0131], ["N", 0.6649, 0.6666, 0.0131], ["N", 0.8245, 0.9929, 0.0106], ["N", 0.6648, 0.1711, 0.0153], ["N", 0.8386, 0.5017, 0.0125], ["N", 0.0022, 0.83, 0.0124], ["N", 0.9957, 0.3243, 0.0115], ["Ga", 0.168, 0.6676, 0.0513], ["Ga", 0.3325, 0.9992, 0.0529], ["Ga", 0.1651, 0.166, 0.0529], ["Ga", 0.3327, 0.499, 0.052], ["Ga", 0.5002, 0.8352, 0.0533], ["Ga", 0.5014, 0.3349, 0.0523], ["Ga", 0.6662, 0.6666, 0.0522], ["Ga", 0.8318, 0.9994, 0.0511], ["Ga", 0.6669, 0.1675, 0.0531], ["Ga", 0.8341, 0.4998, 0.0519], ["Ga", 0.001, 0.8331, 0.0518], ["Ga", 0.9991, 0.3313, 0.0512], ["N", 0.0, 0.5, 0.0651], ["N", 0.1667, 0.8333, 0.0651], ["N", 0.0, 0.0, 0.0651], ["N", 0.1667, 0.3333, 0.0651], ["N", 0.3333, 0.6667, 0.0651], ["N", 0.3333, 0.1667, 0.0651], ["N", 0.5, 0.5, 0.0651], ["N", 0.6667, 0.8333, 0.0651], ["N", 0.5, 0.0, 0.0651], ["N", 0.6667, 0.3333, 0.0651], ["N", 0.8333, 0.6667, 0.0651], ["N", 0.8333, 0.1667, 0.0651], ["Ga", 0.0, 0.5, 0.1045], ["Ga", 0.1667, 0.8333, 0.1045], ["Ga", 0.0, 0.0, 0.1045], ["Ga", 0.1667, 0.3333, 0.1045], ["Ga", 0.3333, 0.6667, 0.1045], ["Ga", 0.3333, 0.1667, 0.1045], ["Ga", 0.5, 0.5, 0.1045], ["Ga", 0.6667, 0.8333, 0.1045], ["Ga", 0.5, 0.0, 0.1045], ["Ga", 0.6667, 0.3333, 0.1045], ["Ga", 0.8333, 0.6667, 0.1045], ["Ga", 0.8333, 0.1667, 0.1045], ["N", 0.1667, 0.6667, 0.1174], ["N", 0.3333, 1.0, 0.1174], ["N", 0.1667, 0.1667, 0.1174], ["N", 0.3333, 0.5, 0.1174], ["N", 0.5, 0.8333, 0.1174], ["N", 0.5, 0.3333, 0.1174], ["N", 0.6667, 0.6667, 0.1174], ["N", 0.8333, 1.0, 0.1174], ["N", 0.6667, 0.1667, 0.1174], ["N", 0.8333, 0.5, 0.1174], ["N", 0.0, 0.8333, 0.1174], ["N", 1.0, 0.3333, 0.1174], ["Ga", 0.1667, 0.6667, 0.1567], ["Ga", 0.3333, 1.0, 0.1567], ["Ga", 0.1667, 0.1667, 0.1567], ["Ga", 0.3333, 0.5, 0.1567], ["Ga", 0.5, 0.8333, 0.1567], ["Ga", 0.5, 0.3333, 0.1567], ["Ga", 0.6667, 0.6667, 0.1567], ["Ga", 0.8333, 1.0, 0.1567], ["Ga", 0.6667, 0.1667, 0.1567], ["Ga", 0.8333, 0.5, 0.1567], ["Ga", 0.0, 0.8333, 0.1567], ["Ga", 1.0, 0.3333, 0.1567], ["N", 0.0, 0.5, 0.1696], ["N", 0.1667, 0.8333, 0.1696], ["N", 0.0, 0.0, 0.1696], ["N", 0.1667, 0.3333, 0.1696], ["N", 0.3333, 0.6667, 0.1696], ["N", 0.3333, 0.1667, 0.1696], ["N", 0.5, 0.5, 0.1696], ["N", 0.6667, 0.8333, 0.1696], ["N", 0.5, 0.0, 0.1696], ["N", 0.6667, 0.3333, 0.1696], ["N", 0.8333, 0.6667, 0.1696], ["N", 0.8333, 0.1667, 0.1696], ["Ga", 0.0, 0.5, 0.209], ["Ga", 0.1667, 0.8333, 0.209], ["Ga", 0.0, 0.0, 0.209], ["Ga", 0.1667, 0.3333, 0.209], ["Ga", 0.3333, 0.6667, 0.209], ["Ga", 0.3333, 0.1667, 0.209], ["Ga", 0.5, 0.5, 0.209], ["Ga", 0.6667, 0.8333, 0.209], ["Ga", 0.5, 0.0, 0.209], ["Ga", 0.6667, 0.3333, 0.209], ["Ga", 0.8333, 0.6667, 0.209], ["Ga", 0.8333, 0.1667, 0.209], ["N", 0.1667, 0.6667, 0.2218], ["N", 0.3333, 1.0, 0.2218], ["N", 0.1667, 0.1667, 0.2218], ["N", 0.3333, 0.5, 0.2218], ["N", 0.5, 0.8333, 0.2218], ["N", 0.5, 0.3333, 0.2218], ["N", 0.6667, 0.6667, 0.2218], ["N", 0.8333, 1.0, 0.2218], ["N", 0.6667, 0.1667, 0.2218], ["N", 0.8333, 0.5, 0.2218], ["N", 0.0, 0.8333, 0.2218], ["N", 1.0, 0.3333, 0.2218], ["H", 0.3333, 1.0, 0.2423], ["H", 0.1667, 0.1667, 0.2423], ["H", 0.3333, 0.5, 0.2423], ["H", 0.5, 0.8333, 0.2423], ["H", 0.6667, 0.6667, 0.2423], ["H", 0.6667, 0.1667, 0.2423], ["H", 0.8333, 0.5, 0.2423], ["H", 0.0, 0.8333, 0.2423], ["H", 1.0, 0.3333, 0.2423], ["B", 0.4051, 0.5815, 0.6129], ["B", 0.5816, 0.2039, 0.8129], ["O", 0.0489, 0.1607, 0.7203], ["B", 0.6825, 0.322, 0.7685], ["O", 0.7784, 0.6279, 0.9651], ["Be", 0.5512, 0.2669, 0.6506], ["B", 0.8892, 0.301, 0.6845], ["O", 0.9552, 0.7748, 0.687], ["B", 0.7539, 0.4176, 0.8352], ["B", 0.5707, 0.0433, 0.6538], ["B", 0.6376, 0.7567, 0.85], ["O", 0.3289, 0.1684, 0.9663], ["O", 0.9127, 0.9703, 0.6403], ["O", 0.3998, 0.6064, 0.9306], ["O", 0.7201, 0.1119, 0.9663], ["O", 0.041, 0.7407, 0.803], ["O", 0.1555, 0.1531, 0.6379], ["O", 0.2697, 0.8437, 0.6824], ["B", 0.1422, 0.5443, 0.8996], ["B", 0.3341, 0.856, 0.6584], ["B", 0.9276, 0.1588, 0.9175], ["O", 0.7051, 0.5836, 0.7426], ["B", 0.2479, 0.499, 0.6515], ["B", 0.0753, 0.5885, 0.9472], ["O", 0.3477, 0.2082, 0.7938], ["O", 0.4579, 0.8593, 0.7096], ["B", 0.7133, 0.4558, 0.6144], ["B", 0.1754, 0.1929, 0.7309], ["O", 0.8955, 0.8894, 0.9214], ["B", 0.3648, 0.0662, 0.9524], ["B", 0.2554, 0.2277, 0.9525], ["B", 0.8284, 0.4548, 0.6569], ["O", 0.0713, 0.0213, 0.6775], ["B", 0.6328, 0.7111, 0.6683], ["B", 0.4134, 0.3634, 0.8798], ["O", 0.9057, 0.7632, 0.8364], ["O", 0.8475, 0.3479, 0.6631], ["O", 0.7013, 0.4229, 0.6428], ["B", 0.0303, 0.7612, 0.8295], ["O", 0.2344, 0.4978, 0.8953], ["O", 0.842, 0.3003, 0.7098], ["B", 0.4623, 0.606, 0.954], ["B", 0.3521, 0.5175, 0.9087], ["O", 0.0497, 0.8166, 0.6432], ["B", 0.763, 0.3501, 0.7205], ["B", 0.1289, 0.8478, 0.7863], ["B", 0.2574, 0.5115, 0.7048], ["Be", 0.1237, 0.1764, 0.6073], ["O", 0.9315, 0.1211, 0.8906], ["O", 0.5505, 0.1455, 0.6632], ["O", 0.7645, 0.837, 0.6019], ["O", 0.414, 0.2554, 0.6421], ["O", 0.1065, 0.9423, 0.7184], ["O", 0.0156, 0.4622, 0.5997], ["B", 0.6671, 0.4952, 0.7217], ["O", 0.9124, 0.3012, 0.8641], ["O", 0.0544, 0.5355, 0.8793], ["O", 0.6759, 0.3059, 0.9642], ["B", 0.34, 0.8609, 0.7074], ["O", 0.1394, 0.3999, 0.7157], ["O", 0.3855, 0.2316, 0.8878], ["O", 0.552, 0.0251, 0.6009], ["O", 0.6865, 0.2828, 0.7427], ["O", 0.4879, 0.5051, 0.9625], ["O", 0.6175, 0.6608, 0.8307], ["B", 0.4166, 0.7851, 0.853], ["B", 0.9605, 0.8189, 0.9094], ["O", 0.1232, 0.4388, 0.6383], ["B", 0.2999, 0.2007, 0.6286], ["Be", 0.4781, 0.7353, 0.7084], ["O", 0.4487, 0.1094, 0.8209], ["O", 0.5337, 0.4286, 0.7112], ["O", 0.135, 0.6057, 0.9229], ["O", 0.3858, 0.0973, 0.9251], ["B", 0.0529, 0.2684, 0.7061], ["O", 0.107, 0.8002, 0.5992], ["O", 0.4891, 0.0674, 0.9652], ["O", 0.2925, 0.2672, 0.7148], ["O", 0.7613, 0.8181, 0.8641], ["O", 0.8052, 0.1255, 0.5985], ["O", 0.2392, 0.9602, 0.798], ["B", 0.8766, 0.8033, 0.8619], ["O", 0.7656, 0.6741, 0.7868], ["O", 0.1914, 0.1653, 0.7572], ["O", 0.763, 0.5913, 0.6045], ["O", 0.9348, 0.1014, 0.9407], ["O", 0.434, 0.334, 0.7539], ["O", 0.5985, 0.7385, 0.6902], ["B", 0.9513, 0.4407, 0.8633], ["O", 0.3417, 0.7795, 0.8297], ["O", 0.2724, 0.8719, 0.7299], ["O", 0.6917, 0.0746, 0.6397], ["O", 0.9657, 0.8228, 0.8814], ["B", 0.6383, 0.1697, 0.9624], ["O", 0.6851, 0.2776, 0.8313], ["O", 0.1271, 0.3179, 0.5989], ["O", 0.4432, 0.4037, 0.8545], ["O", 0.9757, 0.2465, 0.6828], ["B", 0.3387, 0.1758, 0.9124], ["O", 0.3323, 0.6319, 0.6001], ["B", 0.7426, 0.5762, 0.769], ["O", 0.2577, 0.5362, 0.6772], ["O", 0.3664, 0.595, 0.7197], ["O", 0.9963, 0.9557, 0.9646], ["B", 0.42, 0.3469, 0.7266], ["O", 0.9276, 0.5881, 0.6594], ["O", 0.2465, 0.923, 0.9601], ["B", 0.8858, 0.9479, 0.6134], ["B", 0.0431, 0.0425, 0.6525], ["B", 0.1588, 0.882, 0.7357], ["B", 0.9195, 0.239, 0.8866], ["O", 0.9156, 0.2783, 0.9136], ["B", 0.0877, 0.4095, 0.612], ["B", 0.6821, 0.0766, 0.6125], ["O", 0.7485, 0.4572, 0.7768], ["Be", 0.7563, 0.6576, 0.8168], ["B", 0.3425, 0.0901, 0.8038], ["O", 0.6662, 0.3416, 0.5994], ["O", 0.3699, 0.5268, 0.638], ["B", 0.1409, 0.808, 0.6253], ["Be", 0.5608, 0.5016, 0.8378], ["O", 0.0963, 0.8379, 0.76], ["O", 0.694, 0.4969, 0.8294], ["O", 0.6735, 0.683, 0.6467], ["O", 0.8604, 0.6549, 0.9173], ["O", 0.2619, 0.8189, 0.6342], ["B", 0.1344, 0.8332, 0.9437], ["O", 0.0347, 0.4796, 0.9637], ["O", 0.1307, 0.786, 0.8479], ["B", 0.9757, 0.7262, 0.6634], ["O", 0.0982, 0.8648, 0.9208], ["O", 0.2459, 0.2066, 0.9255], ["O", 0.2018, 0.2968, 0.965], ["O", 0.5222, 0.5829, 0.6006], ["Be", 0.681, 0.6749, 0.6157], ["O", 0.2801, 0.1903, 0.6005], ["O", 0.4894, 0.7171, 0.9722], ["O", 0.8855, 0.4873, 0.8466], ["O", 0.7589, 0.4607, 0.7091], ["B", 0.9438, 0.9808, 0.9419], ["B", 0.8182, 0.6378, 0.9412], ["B", 0.322, 0.2346, 0.7684], ["O", 0.6088, 0.2148, 0.786], ["B", 0.2526, 0.7862, 0.8492], ["O", 0.4736, 0.904, 0.6557], ["O", 0.9975, 0.0318, 0.5968], ["O", 0.4237, 0.456, 0.9], ["B", 0.0432, 0.9122, 0.6943], ["O", 0.0646, 0.7039, 0.9573], ["O", 0.3267, 0.7906, 0.8726], ["O", 0.5379, 0.7892, 0.8575]]}, "definitions": "The barrier for holes is the channel's valence edge less the insulator's, and that for electrons is the insulator's conduction edge less the channel's. By our own rule, the glass's valence edge passes over one filled level for every 20 anions, which in oxides usually puts it 0.2 to 0.7 eV under the highest, and with nitrogen can put it further. Its conduction edge passes over up to as many empty levels that are spread over fewer than ten atoms.", "run_times": ["r²SCAN and HSE06 on the channel's crystal (4 atoms): 11 s on 16 vCPUs (Intel Xeon).", "melt, quench and vibrations of the glass with PET-MAD, 6 runs (130 atoms): 5,224 to 5,422 s each on 4 vCPUs (AMD EPYC).", "r²SCAN relaxation of the glass in the DFT code, 6 runs (130 atoms): 311 to 1,021 s each on 16 vCPUs (AMD EPYC, Intel Xeon).", "levels of the glass in the DFT code, once with HSE06 and twice with dielectric-dependent PBE0, 6 runs (130 atoms): 217 to 581 s each on 16 vCPUs (AMD EPYC, Intel Xeon).", "melt and quench of the insulator on the channel with PET-MAD, 10 runs (319 atoms): 1,572 to 3,678 s each on 16 vCPUs (AMD EPYC).", "r²SCAN relaxation of the stack in the DFT code, 10 runs (409 atoms): 523 to 881 s each on 16 vCPUs (AMD EPYC, Intel Xeon)."]}